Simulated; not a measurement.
{"formula": "LaCo2P2", "space_group": "P4/nmm", "property": "orbital make-up of the electronic states", "method": {"name": "r²SCAN, with Löwdin's projections of the states", "program": "our DFT code", "known_error": "In our tests on 61 crystals, our DFT code and VASP agreed within 0.05 eV on a centre and 1 point on a share nine times in ten, but another choice of orbitals often changes a share by 10 to 60% of itself, and typically moves a centre by 0.1 eV, or by 0.3 for an early metal's d and 0.7 for a metal's p."}, "notes": ["Our DFT code projects the states on free atoms' orbitals, made orthogonal by Löwdin's method, and our own script averages over energy, so counts and shares are approximate.", "A shell's centre is the mean energy of the middle 80% of its filled states, over all its element's atoms, and its marks are the means around their 10% and 90% points. Its count includes its share of the bonds, so a formally empty shell has one too.", "Energies are from the Fermi level, and states are counted down to −12 eV, or −17 for La 5d and P 3p. A shell may have gaps between its marks, so its centre is a mean and needn't be a level. Weight in a distant band can pull a mark far out, and the centre too.", "Densities of states are of both spins, and are converged to about 5%, except beside narrow peaks and in dips. Those at the Fermi level are averaged over about 0.1 eV, so beside a steep edge they take in its tail.", "The rest of the states lies in shells that aren't named, such as most elements' outer s, or in no orbital, as between the atoms. Most metals' empty p shells aren't projected on, so their neighbours' counts and shares take in part of that weight.", "The d shell of La is wide enough to take in part of the neighbours' states, so its weight in the filled states and at the Fermi level can be too high.", "The f shell of La is empty in the free atom, so its count is mixed in from other states, and its weight in the filled states and at the Fermi level depends much on the projection.", "The remaining notes are on the crystal's structure and ground state.", "r²SCAN puts the magnetic metals Cr, Fe and Co too low in energy beside many of their compounds, so one that has been made can seem unstable, most of all where that element is among its competing phases.", "r²SCAN can give a metal moments that are too large, or that the real one lacks, and can choose the wrong order."], "caution": "The crystal's structure or ground state is in some doubt; see the notes after the results.", "structure": {"origin_choice": 2, "cell": {"a": 4.042, "c": 9.222}, "sites": [["La", "2c", 0.25, 0.25, 0.2551], ["Co", "2a", 0.75, 0.25, 0], ["Co", "2c", 0.25, 0.25, 0.608], ["P", "2b", 0.75, 0.25, 0.5], ["P", "2c", 0.25, 0.25, 0.8742]], "relaxed_in": "r²SCAN", "starting_structure": "a calculated one from the Alexandria database"}, "values": {"filled_shells": {"La 5d": {"electrons_per_atom": 2.4, "centre_eV": null, "lower_mark_eV": null, "upper_mark_eV": -0.5}, "La 4f": {"electrons_per_atom": 0.3, "centre_eV": -1.98, "lower_mark_eV": -6.0, "upper_mark_eV": -0.3}, "Co 3d": {"electrons_per_atom": 7.9, "centre_eV": -1.78, "lower_mark_eV": -4.2, "upper_mark_eV": -0.6}, "P 3p": {"electrons_per_atom": 3.7, "centre_eV": -4.23, "lower_mark_eV": -7.1, "upper_mark_eV": -1.5}}, "states_at_the_fermi_level_per_eV_per_atom": 0.49, "mean_states_per_eV_per_atom_in_ranges_from_the_fermi_level": {"−1.5 to 0 eV": 1.25, "−0.3 to 0 eV": 0.59, "0 to 0.3 eV": 0.47, "0 to 1.5 eV": 0.4}, "shares_at_the_fermi_level_percent": {"Co 3d": 53, "P 3p": 18, "La 5d": 18, "La 4f": 3, "the rest": 8}, "states_at_the_fermi_level_per_eV_per_atom_of_its_element": {"La 5d": 0.44, "La 4f": 0.081, "Co 3d": 0.65, "P 3p": 0.22}}, "ground_state": {"method": "r²SCAN", "program": "our DFT code", "energy_above_hull_meV_per_atom": 72, "magnetic_order": "ferromagnetic", "kind_of_order_is_decided_in_this_method": false}, "notes_on_the_results": {"notes": ["Part of La 5d lies far down, among the s bands, which pull its lower mark down to −10.3 eV, and can pull its centre too, which comes out at −3.38 eV, so neither is given as a value.", "Within 1.5 eV of the Fermi level the density of states, per eV and atom and averaged over about 0.1 eV, is highest (2.59) at the lower end of that range. Within 1.5 eV of the Fermi level it is lowest (0.20) at +1.05 eV.", "The remaining notes are on the crystal's structure and ground state.", "The crystal lies 72 meV per atom above another structure of this formula, one from the Materials Project in space group I4/mmm.", "The magnetic order is undecided, since the lowest states are too close to rank with confidence."]}, "run_times": {"this_property": ["Our DFT code, r²SCAN single point with density of states (10 atoms, 324 k-points, 1,792-point k-mesh for the density of states, spin-polarised): 37 s on 16 vCPUs (AMD EPYC)."]}}